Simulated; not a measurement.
{"material": "amorphous Ge₄₇Sb₉Se₂₉Te₁₅", "nominal_atomic_percent": {"Ge": 47.0, "Sb": 9.0, "Se": 29.0, "Te": 15.0}, "how_its_cells_were_made": "A learned potential (a NEP) cooled 6 melts of about 100 atoms (starting temperature 1200 K) at 0.7 K/ps, under 0.3 GPa, and another, PET-MAD, annealed them. VASP, in r²SCAN+rVV10 without spin, then relaxed each glass's atoms and volume at 0 K. The melts were cooled under a load, which was chosen to bring six trial glasses near their measured densities. So fast a quench leaves more disorder than a real glass has, and the composition may really crystallise or unmix.", "cell": "Number 1 of 6. One cell's values scatter about the glass's.", "atoms_in_the_cell": {"Ge": 47, "Sb": 8, "Se": 29, "Te": 15}, "structure": {"method": "A learned potential's quench, last relaxed in r²SCAN+rVV10 by our DFT code.", "cubic_cell_side_angstrom": 14.136, "positions_angstrom": {"Ge": [[0.58, 5.86, 10.55], [1.81, 1.49, 7.13], [3.94, 10.0, 6.49], [2.77, 8.11, 5.27], [9.11, 1.23, 1.9], [3.92, 4.65, 2.18], [5.72, 8.84, 8.28], [11.39, 6.1, 10.42], [3.55, 5.23, 7.96], [2.09, 11.84, 5.49], [0.61, 10.65, 3.84], [9.25, 11.92, 0.22], [4.61, 1.07, 0.25], [13.89, 0.57, 3.66], [11.24, 11.34, 9.39], [3.3, 8.22, 11.23], [10.73, 6.81, 2.61], [6.88, 1.97, 1.03], [5.52, 9.28, 10.79], [6.45, 7.41, 3.49], [3.94, 5.91, 5.65], [0.22, 6.78, 2.43], [1.47, 6.45, 8.39], [13.08, 11.84, 12.2], [13.41, 2.81, 2.58], [5.69, 6.3, 8.59], [1.53, 3.3, 13.48], [6.75, 11.62, 2.21], [3.13, 13.21, 0.89], [12.91, 8.72, 6.58], [9.02, 11.5, 3.47], [1.36, 11.6, 11.33], [10.21, 9.78, 11.0], [12.33, 13.73, 7.02], [6.05, 3.77, 12.02], [8.4, 13.86, 7.75], [7.59, 10.8, 5.62], [7.11, 9.35, 12.74], [0.27, 12.31, 7.13], [6.09, 0.45, 4.55], [10.83, 3.02, 2.74], [7.36, 5.41, 0.63], [13.69, 13.54, 13.92], [5.84, 9.91, 0.65], [4.11, 11.28, 13.68], [11.4, 5.91, 4.76], [0.67, 7.2, 6.21]], "Sb": [[9.05, 7.39, 10.31], [2.23, 0.32, 4.73], [13.98, 5.22, 4.62], [2.1, 8.71, 2.7], [10.62, 7.28, 6.93], [12.77, 1.39, 9.0], [10.01, 2.59, 8.9], [13.93, 3.45, 11.15]], "Se": [[2.4, 8.63, 9.02], [5.1, 7.77, 1.35], [7.01, 12.95, 0.2], [11.74, 9.96, 12.87], [8.46, 11.22, 11.83], [11.42, 4.09, 11.69], [10.37, 0.01, 0.26], [10.04, 3.97, 4.83], [13.14, 7.51, 11.21], [2.96, 4.13, 4.45], [11.91, 5.41, 8.19], [10.42, 4.89, 1.2], [1.71, 13.65, 12.79], [5.68, 9.69, 4.6], [4.92, 12.83, 3.21], [13.99, 2.85, 7.16], [2.75, 5.95, 11.62], [12.53, 10.28, 4.83], [12.48, 8.15, 1.75], [6.48, 12.84, 6.63], [3.04, 2.42, 1.55], [11.63, 13.2, 10.82], [8.01, 3.22, 13.33], [9.04, 1.64, 6.61], [8.51, 14.04, 3.89], [8.0, 9.7, 7.74], [11.84, 0.43, 4.87], [10.37, 12.18, 7.29], [5.26, 5.53, 13.34]], "Te": [[0.12, 5.47, 0.16], [1.99, 9.61, 13.17], [4.55, 1.66, 11.83], [13.31, 2.03, 0.04], [13.6, 10.29, 8.74], [4.72, 11.74, 11.14], [8.87, 7.42, 13.13], [1.65, 13.69, 8.91], [3.96, 2.68, 8.07], [7.25, 4.51, 9.8], [8.38, 0.56, 10.16], [13.51, 12.46, 2.22], [6.57, 5.85, 6.1], [6.42, 3.71, 2.93], [8.77, 8.54, 2.52]]}}, "density": {"method": "The volume that VASP's r²SCAN+rVV10 gave after the learned potential's quench.", "known_error": "It was about 4% under the measured density in 32 chalcogenide glasses and films.", "g_per_cm3": 5.05}, "thermal_conductivity": {"method": "Calculated by the harmonic theory of Allen and Feldman, in r²SCAN+rVV10 without spin, by our plane-wave PAW DFT code. That relaxed the cell's atoms again at its volume, to 0.003 eV/Å, and found its force constants by perturbation theory, at 300 eV and Γ. They were interpolated to 4×4×4 wavevectors. The long-ranged forces of the Born charges are left out in this cell, where the filled and empty levels at that k-point, which may be a defect's, lie within 0.5 eV, and the levels there are smeared by 0.05 eV. A mode's diffusivity sums its couplings to the others by the heat flux, and we gave that sum's delta function a Gaussian's standard deviation of 0.4 meV, which is four spacings of the lower half of the modes. The modes have Bose–Einstein statistics, and the structure is frozen at every temperature. Anharmonicity, the long free paths of sound waves, any electrons' heat and a film's interfaces are left out.", "known_error": "It usually reads low, and it failed its check on changes. For about 35 chalcogenide glasses and films at room temperature, it gave a median of about 0.75 of the measured value, and 0.6 to 1.15 for eight in ten. Most bulk selenides read about 0.7, as did Ge₂Sb₂Te₅, the best-measured film, while one laboratory's films and two Te-rich glasses mostly read high. It followed the changes among bulk Ge–Ga–Se glasses, but among like tellurides it did worse than assuming none. Other temperatures are unchecked, and many such glasses soften or crystallise below 600 K.", "at_300_k_w_per_m_k": 0.175, "along_x_y_and_z_at_300_k_w_per_m_k": [0.165, 0.184, 0.177], "by_temperature_w_per_m_k": {"100 K": 0.16, "150 K": 0.169, "200 K": 0.172, "250 K": 0.174, "300 K": 0.175, "400 K": 0.176, "500 K": 0.177, "600 K": 0.177}}, "run_times": ["r²SCAN+rVV10 relaxation, perturbation theory and Allen–Feldman sums in our DFT code (99 atoms): 925 s on 16 vCPUs (AMD EPYC)."]}